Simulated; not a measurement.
{"formula": "C16H16FNO3", "space_group": "P2_1", "property": "electric field gradients and quadrupole couplings", "method": {"name": "r²SCAN+rVV10", "program": "dft", "known_error": "In our tests on 74 crystals, 83 quadrupole couplings of various elements lay typically 10% from the measured ones, and within 25% four times in five, though small ones can be far off."}, "notes": ["The gradients are for atoms at rest. Vzz is the tensor's principal value of largest size. A coupling is the size of eQVzz/h, for the isotope's tabulated quadrupole moment Q (Stone, IAEA, INDC(NDS)-0833, 2021). A site's number counts its element's sites in the structure's order.", "Our tests had no ²H, and no ¹⁴N in a molecule. Where water or a CH₃, NH₃ or NH₄ group turns, a measured coupling is an average, and can be far smaller.", "The remaining notes are on the crystal's structure and ground state.", "In a crystal of molecules, the gap in r²SCAN+rVV10 was typically 35 to 45% narrower than by G₀W₀ in our tests."], "caution": "Some of these results are doubtful; see the notes after them.", "values": {"sites": {"C1": {"Vzz_1e21_V_per_m2": 4.44, "asymmetry": 0.11}, "C2": {"Vzz_1e21_V_per_m2": 3.58, "asymmetry": 0.14}, "C3": {"Vzz_1e21_V_per_m2": 2.73, "asymmetry": 0.13}, "C4": {"Vzz_1e21_V_per_m2": 1.61, "asymmetry": 0.16}, "C5": {"Vzz_1e21_V_per_m2": 2.42, "asymmetry": 0.22}, "C6": {"Vzz_1e21_V_per_m2": -2.33, "asymmetry": 0.61}, "C7": {"Vzz_1e21_V_per_m2": -3.18, "asymmetry": 0.22}, "C8": {"Vzz_1e21_V_per_m2": 2.53, "asymmetry": 0.24}, "C9": {"Vzz_1e21_V_per_m2": 1.56, "asymmetry": 0.28}, "C10": {"Vzz_1e21_V_per_m2": 2.72, "asymmetry": 0.05}, "C11": {"Vzz_1e21_V_per_m2": 2.38, "asymmetry": 0.92}, "C12": {"Vzz_1e21_V_per_m2": -4.44, "asymmetry": 0.9}, "C13": {"Vzz_1e21_V_per_m2": -3.22, "asymmetry": 0.22}, "C14": {"Vzz_1e21_V_per_m2": 4.69, "asymmetry": 0.05}, "C15": {"Vzz_1e21_V_per_m2": 4.62, "asymmetry": 0.11}, "C16": {"Vzz_1e21_V_per_m2": 2.33, "asymmetry": 0.18}, "H1": {"Vzz_1e21_V_per_m2": 2.68, "asymmetry": 0.08, "isotope": "2H", "quadrupole_coupling_size_MHz": 0.185, "highest_NQR_line_MHz": 0.142}, "H2": {"Vzz_1e21_V_per_m2": 2.75, "asymmetry": 0.09, "isotope": "2H", "quadrupole_coupling_size_MHz": 0.19, "highest_NQR_line_MHz": 0.147}, "H3": {"Vzz_1e21_V_per_m2": 2.88, "asymmetry": 0.1, "isotope": "2H", "quadrupole_coupling_size_MHz": 0.199, "highest_NQR_line_MHz": 0.154}, "H4": {"Vzz_1e21_V_per_m2": 2.87, "asymmetry": 0.06, "isotope": "2H", "quadrupole_coupling_size_MHz": 0.198, "highest_NQR_line_MHz": 0.152}, "H5": {"Vzz_1e21_V_per_m2": 2.7, "asymmetry": 0.07, "isotope": "2H", "quadrupole_coupling_size_MHz": 0.186, "highest_NQR_line_MHz": 0.143}, "H6": {"Vzz_1e21_V_per_m2": 2.68, "asymmetry": 0.09, "isotope": "2H", "quadrupole_coupling_size_MHz": 0.185, "highest_NQR_line_MHz": 0.143}, "H7": {"Vzz_1e21_V_per_m2": 2.59, "asymmetry": 0.07, "isotope": "2H", "quadrupole_coupling_size_MHz": 0.179, "highest_NQR_line_MHz": 0.137}, "H8": {"Vzz_1e21_V_per_m2": 2.89, "asymmetry": 0.08, "isotope": "2H", "quadrupole_coupling_size_MHz": 0.2, "highest_NQR_line_MHz": 0.154}, "H9": {"Vzz_1e21_V_per_m2": 2.79, "asymmetry": 0.09, "isotope": "2H", "quadrupole_coupling_size_MHz": 0.193, "highest_NQR_line_MHz": 0.149}, "H10": {"Vzz_1e21_V_per_m2": 2.72, "asymmetry": 0.08, "isotope": "2H", "quadrupole_coupling_size_MHz": 0.188, "highest_NQR_line_MHz": 0.145}, "H11": {"Vzz_1e21_V_per_m2": 2.79, "asymmetry": 0.1, "isotope": "2H", "quadrupole_coupling_size_MHz": 0.193, "highest_NQR_line_MHz": 0.149}, "H12": {"Vzz_1e21_V_per_m2": 2.88, "asymmetry": 0.07, "isotope": "2H", "quadrupole_coupling_size_MHz": 0.199, "highest_NQR_line_MHz": 0.153}, "H13": {"Vzz_1e21_V_per_m2": 2.68, "asymmetry": 0.08, "isotope": "2H", "quadrupole_coupling_size_MHz": 0.185, "highest_NQR_line_MHz": 0.143}, "H14": {"Vzz_1e21_V_per_m2": 2.82, "asymmetry": 0.07, "isotope": "2H", "quadrupole_coupling_size_MHz": 0.195, "highest_NQR_line_MHz": 0.149}, "H15": {"Vzz_1e21_V_per_m2": 2.65, "asymmetry": 0.1, "isotope": "2H", "quadrupole_coupling_size_MHz": 0.183, "highest_NQR_line_MHz": 0.142}, "H16": {"Vzz_1e21_V_per_m2": 2.69, "asymmetry": 0.09, "isotope": "2H", "quadrupole_coupling_size_MHz": 0.186, "highest_NQR_line_MHz": 0.144}, "O1": {"Vzz_1e21_V_per_m2": 17.7, "asymmetry": 0.68, "isotope": "17O", "quadrupole_coupling_size_MHz": 11.0, "highest_NQR_line_MHz": 3.07}, "O2": {"Vzz_1e21_V_per_m2": -20.3, "asymmetry": 0.83, "isotope": "17O", "quadrupole_coupling_size_MHz": 12.6, "highest_NQR_line_MHz": 3.42}, "O3": {"Vzz_1e21_V_per_m2": 17.6, "asymmetry": 0.67, "isotope": "17O", "quadrupole_coupling_size_MHz": 10.9, "highest_NQR_line_MHz": 3.04}, "N": {"Vzz_1e21_V_per_m2": -9.04, "asymmetry": 0.17, "Vzz_axis": "at 53° to its shortest bond (to C)", "isotope": "14N", "quadrupole_coupling_size_MHz": 4.47, "highest_NQR_line_MHz": 3.54}, "F": {"Vzz_1e21_V_per_m2": 27.2, "asymmetry": 0.17}}}, "structure": {"cell": {"a": 7.173, "b": 7.89, "c": 12.489, "beta": 105.22}, "sites": [["C", "2a", 0.0157, 0, 0.2161], ["C", "2a", 0.0269, 0.0417, 0.8119], ["C", "2a", 0.053, 0.2174, 0.5573], ["C", "2a", 0.0582, 0.4781, 0.0154], ["C", "2a", 0.1028, 0.462, 0.131], ["C", "2a", 0.1218, 0.1291, 0.6572], ["C", "2a", 0.1779, 0.4042, 0.9571], ["C", "2a", 0.18, 0.2936, 0.505], ["C", "2a", 0.2663, 0.372, 0.1892], ["C", "2a", 0.3218, 0.1118, 0.7013], ["C", "2a", 0.3388, 0.3098, 0.0144], ["C", "2a", 0.376, 0.2758, 0.5527], ["C", "2a", 0.3831, 0.2948, 0.1305], ["C", "2a", 0.38, 0.809, 0.0474], ["C", "2a", 0.4195, 0.6621, 0.7085], ["C", "2a", 0.4504, 0.1846, 0.6491], ["H", "2a", -0.0075, 0.6348, 0.8048], ["H", "2a", 0.0183, 0.9831, 0.303], ["H", "2a", 0.0667, 0.0522, 0.0267], ["H", "2a", 0.102, 0.7289, 0.4771], ["H", "2a", 0.1298, 0.3671, 0.4294], ["H", "2a", 0.1477, 0.946, 0.2016], ["H", "2a", 0.1629, 0.0897, 0.865], ["H", "2a", 0.2976, 0.3629, 0.2786], ["H", "2a", 0.3014, 0.5713, 0.6917], ["H", "2a", 0.2794, 0.8104, 0.9648], ["H", "2a", 0.3182, 0.7353, 0.1032], ["H", "2a", 0.377, 0.0402, 0.777], ["H", "2a", 0.3784, 0.7759, 0.6581], ["H", "2a", 0.3945, 0.669, 0.3195], ["H", "2a", 0.4116, 0.9383, 0.0783], ["H", "2a", 0.4545, 0.1042, 0.3109], ["O", "2a", 0.1508, 0.4124, 0.846], ["O", "2a", 0.4446, 0.2248, 0.956], ["O", "2a", 0.4582, 0.7006, 0.8238], ["N", "2a", 0.0149, 0.558, 0.294], ["F", "2a", 0.5012, 0.3506, 0.5028]], "relaxed_in": "r²SCAN+rVV10", "starting_structure": "a measured one from the Crystallography Open Database"}, "ground_state": {"method": "r²SCAN+rVV10", "program": "dft", "energy_above_hull_meV_per_atom": 277, "magnetic_order": "none"}, "notes_on_the_results": {"notes": ["By Löwdin's projections, N's p orbital along the axis of Vzz holds 1.59 electrons, and the two across it 1.16 each on average. These counts move charge from anions to cations, so they compare only between sites with like neighbours, and to about 0.03 electron. In our tests such counts followed large changes of a gradient, but not always those of about 10%.", "Where the asymmetry is near 1, Vzz's sign and axis say little.", "The remaining notes are on the crystal's structure and ground state.", "Its volume ends 8% smaller than in the measured structure from which it began. The calculation leaves out thermal and zero-point expansion."]}, "run_times": {"this_property": ["r²SCAN+rVV10 single point with electric field gradients (74 atoms, 75 k-points): 24 s on 16 vCPUs (AMD EPYC).", "r²SCAN+rVV10 single point (74 atoms, 75 k-points): 69 s on 16 vCPUs (Intel Xeon).", "Together these used 25 vCPU-minutes."]}}